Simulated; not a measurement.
{"formula": "C4H8N10O2", "space_group": "P-1", "property": "electric field gradients and quadrupole couplings", "method": {"name": "r²SCAN+rVV10", "program": "dft", "known_error": "In our tests on 74 crystals, 83 quadrupole couplings of various elements lay typically 10% from the measured ones, and within 25% four times in five, though small ones can be far off."}, "notes": ["The gradients are for atoms at rest. Vzz is the tensor's principal value of largest size. A coupling is the size of eQVzz/h, for the isotope's tabulated quadrupole moment Q (Stone, IAEA, INDC(NDS)-0833, 2021). A site's number counts its element's sites in the structure's order.", "Our tests had no ²H, and no ¹⁴N in a molecule. Where water or a CH₃, NH₃ or NH₄ group turns, a measured coupling is an average, and can be far smaller.", "The remaining notes are on the crystal's structure and ground state.", "In a crystal of molecules, the gap in r²SCAN+rVV10 was typically 35 to 45% narrower than by G₀W₀ in our tests."], "caution": "Some of these results are doubtful; see the notes after them.", "structure": {"cell": {"a": 7.413, "b": 8.191, "c": 8.296, "alpha": 63.01, "beta": 72.63, "gamma": 82.6}, "sites": [["C", "2i", 0.022, 0.1757, 0.1916], ["C", "2i", 0.1247, 0.7576, 0.5636], ["C", "2i", 0.3343, 0.7688, 0.019], ["C", "2i", 0.4624, 0.696, 0.7784], ["H", "2i", 0.1094, 0.1918, 0.0548], ["H", "2i", 0.1613, 0.173, 0.7169], ["H", "2i", 0.1558, 0.3965, 0.6448], ["H", "2i", 0.2506, 0.7606, 0.1539], ["H", "2i", 0.2996, 1.0025, 0.4346], ["H", "2i", 0.4351, 0.3823, 0.7227], ["H", "2i", 0.4392, 0.1524, 0.786], ["H", "2i", 0.4593, 0.3071, 0.5582], ["O", "2i", 0.1745, 0.6793, 0.462], ["O", "2i", 0.4961, 0.6071, 0.6839], ["N", "2i", 0.0169, 0.2991, 0.2635], ["N", "2i", 0.1022, 0.9528, 0.6939], ["N", "2i", 0.118, 0.4552, 0.1915], ["N", "2i", 0.1894, 0.9142, 0.5447], ["N", "2i", 0.193, 0.2758, 0.7423], ["N", "2i", 0.2308, 0.4826, 0.0352], ["N", "2i", 0.3332, 0.6377, 0.9587], ["N", "2i", 0.3969, 0.2802, 0.6982], ["N", "2i", 0.4536, 0.8973, 0.8895], ["N", "2i", 0.466, 0.1449, 0.2606]], "relaxed_in": "r²SCAN+rVV10", "starting_structure": "a measured one from the Crystallography Open Database"}, "values": {"sites": {"C1": {"Vzz_1e21_V_per_m2": -2.78, "asymmetry": 0.31}, "C2": {"Vzz_1e21_V_per_m2": -1.81, "asymmetry": 0.53}, "C3": {"Vzz_1e21_V_per_m2": -2.52, "asymmetry": 0.49}, "C4": {"Vzz_1e21_V_per_m2": -2.11, "asymmetry": 0.15}, "H1": {"Vzz_1e21_V_per_m2": 2.62, "asymmetry": 0.11, "isotope": "2H", "quadrupole_coupling_size_MHz": 0.181, "highest_NQR_line_MHz": 0.141}, "H2": {"Vzz_1e21_V_per_m2": 3.01, "asymmetry": 0.19, "isotope": "2H", "quadrupole_coupling_size_MHz": 0.208, "highest_NQR_line_MHz": 0.166}, "H3": {"Vzz_1e21_V_per_m2": 3.2, "asymmetry": 0.18, "isotope": "2H", "quadrupole_coupling_size_MHz": 0.221, "highest_NQR_line_MHz": 0.175}, "H4": {"Vzz_1e21_V_per_m2": 2.72, "asymmetry": 0.1, "isotope": "2H", "quadrupole_coupling_size_MHz": 0.188, "highest_NQR_line_MHz": 0.146}, "H5": {"Vzz_1e21_V_per_m2": 1.73, "asymmetry": 0.33, "isotope": "2H", "quadrupole_coupling_size_MHz": 0.12, "highest_NQR_line_MHz": 0.099}, "H6": {"Vzz_1e21_V_per_m2": 2.57, "asymmetry": 0.05, "isotope": "2H", "quadrupole_coupling_size_MHz": 0.178, "highest_NQR_line_MHz": 0.136}, "H7": {"Vzz_1e21_V_per_m2": 2.39, "asymmetry": 0.07, "isotope": "2H", "quadrupole_coupling_size_MHz": 0.165, "highest_NQR_line_MHz": 0.127}, "H8": {"Vzz_1e21_V_per_m2": 2.4, "asymmetry": 0.02, "isotope": "2H", "quadrupole_coupling_size_MHz": 0.166, "highest_NQR_line_MHz": 0.125}, "O1": {"Vzz_1e21_V_per_m2": -11.8, "asymmetry": 0.85, "isotope": "17O", "quadrupole_coupling_size_MHz": 7.32, "highest_NQR_line_MHz": 1.99}, "O2": {"Vzz_1e21_V_per_m2": 12.4, "asymmetry": 0.74, "isotope": "17O", "quadrupole_coupling_size_MHz": 7.7, "highest_NQR_line_MHz": 2.13}, "N1": {"Vzz_1e21_V_per_m2": -7.55, "asymmetry": 0.67, "Vzz_axis": "at 90° to its shortest bond (to N)", "isotope": "14N", "quadrupole_coupling_size_MHz": 3.73, "highest_NQR_line_MHz": 3.43}, "N2": {"Vzz_1e21_V_per_m2": -8.7, "asymmetry": 0.67, "Vzz_axis": "at 36° to its shortest bond (to C)", "isotope": "14N", "quadrupole_coupling_size_MHz": 4.3, "highest_NQR_line_MHz": 3.94}, "N3": {"Vzz_1e21_V_per_m2": -9.65, "asymmetry": 0.46, "Vzz_axis": "at 43° to its shortest bond (to N)", "isotope": "14N", "quadrupole_coupling_size_MHz": 4.77, "highest_NQR_line_MHz": 4.13}, "N4": {"Vzz_1e21_V_per_m2": 7.47, "asymmetry": 0.97, "Vzz_axis": "at 78° to the line to its nearest atom, an H", "isotope": "14N", "quadrupole_coupling_size_MHz": 3.69, "highest_NQR_line_MHz": 3.66}, "N5": {"Vzz_1e21_V_per_m2": 11.8, "asymmetry": 0.97, "Vzz_axis": "along a (towards a neighbouring N)", "isotope": "14N", "quadrupole_coupling_size_MHz": 5.84, "highest_NQR_line_MHz": 5.79}, "N6": {"Vzz_1e21_V_per_m2": -9.56, "asymmetry": 0.43, "Vzz_axis": "at 45° to its shortest bond (to N)", "isotope": "14N", "quadrupole_coupling_size_MHz": 4.72, "highest_NQR_line_MHz": 4.05}, "N7": {"Vzz_1e21_V_per_m2": -7.34, "asymmetry": 0.79, "Vzz_axis": "at 89° to its shortest bond (to N)", "isotope": "14N", "quadrupole_coupling_size_MHz": 3.63, "highest_NQR_line_MHz": 3.44}, "N8": {"Vzz_1e21_V_per_m2": 5.7, "asymmetry": 0.05, "Vzz_axis": "towards a neighbouring N", "isotope": "14N", "quadrupole_coupling_size_MHz": 2.82, "highest_NQR_line_MHz": 2.15}, "N9": {"Vzz_1e21_V_per_m2": -8.56, "asymmetry": 0.46, "Vzz_axis": "at 40° to its shortest bond (to C)", "isotope": "14N", "quadrupole_coupling_size_MHz": 4.23, "highest_NQR_line_MHz": 3.66}, "N10": {"Vzz_1e21_V_per_m2": 8.09, "asymmetry": 0.34, "Vzz_axis": "at 50° to its shortest bond (to C)", "isotope": "14N", "quadrupole_coupling_size_MHz": 4.0, "highest_NQR_line_MHz": 3.34}}}, "ground_state": {"method": "r²SCAN+rVV10", "program": "dft", "energy_above_hull_meV_per_atom": 317, "magnetic_order": "none"}, "notes_on_the_results": {"notes": ["By Löwdin's projections, N3's p orbital along the axis of Vzz holds 1.45 electrons, and the two across it 1.04 each on average; N5's p orbital along the axis of Vzz holds 0.98 electrons, and the two across it 1.56 each on average; N6's p orbital along the axis of Vzz holds 1.47 electrons, and the two across it 1.05 each on average. These counts move charge from anions to cations, so they compare only between sites with like neighbours, and to about 0.03 electron. In our tests such counts followed large changes of a gradient, but not always those of about 10%.", "Where the asymmetry is near 1, Vzz's sign and axis say little.", "The remaining notes are on the crystal's structure and ground state.", "Its volume ends 5% smaller than in the measured structure from which it began. The calculation leaves out thermal and zero-point expansion."]}, "run_times": {"this_property": ["r²SCAN+rVV10 single point with electric field gradients (48 atoms, 100 k-points): 15 s on 16 vCPUs (AMD EPYC).", "r²SCAN+rVV10 single point (48 atoms, 100 k-points): 28 s on 16 vCPUs (AMD EPYC).", "Together these used 11 vCPU-minutes."]}}